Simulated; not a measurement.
{"formula": "NiAuAl4", "space_group": "P4/mmm", "property": "electric field gradients and quadrupole couplings", "method": {"name": "r²SCAN", "program": "dft", "known_error": "These runs use's own PAW data, which differ from the ground state's."}, "notes": ["The gradients are for atoms at rest. Vzz is the tensor's principal value of largest size. A coupling is the size of eQVzz/h, for the isotope's tabulated quadrupole moment Q (Stone, IAEA, INDC(NDS)-0833, 2021).", "Spin–orbit coupling is left out, which can move the gradients at and beside Au. In our tests it moved some heavy elements' by next to nothing, and Bi's in Bi₂Se₃ by over half."], "caution": "Some of these results are doubtful; see the notes after them.", "values": {"sites": {"Ni": {"Vzz_1e21_V_per_m2": null}, "Au": {"Vzz_1e21_V_per_m2": -16.6, "asymmetry": 0.0, "Vzz_axis": "along c", "isotope": "197Au", "quadrupole_coupling_size_MHz": 220, "highest_NQR_line_MHz": 110}, "Al": {"Vzz_1e21_V_per_m2": -1.43, "asymmetry": 0.91, "isotope": "27Al", "quadrupole_coupling_size_MHz": 5.06, "highest_NQR_line_MHz": 1.36}}}, "structure": {"cell": {"a": 4.043, "c": 6.066}, "sites": [["Ni", "1a", 0, 0, 0], ["Au", "1d", 0.5, 0.5, 0.5], ["Al", "4i", 0, 0.5, 0.2233]], "relaxed_in": "r²SCAN", "starting_structure": "a calculated one from the Alexandria database"}, "ground_state": {"method": "r²SCAN", "program": "dft", "energy_above_hull_meV_per_atom": 34, "magnetic_order": "none"}, "notes_on_the_results": {"notes": ["In 10²¹ V/m², Vzz comes out as +0.28 (asymmetry 0.00) at Ni. That isn't given as a value, since it changes much with the k-points.", "By Löwdin's projections in the DFT code, Au's d orbitals hold 9.52 electrons, and dxy + dx²−y² − (dxz + dyz)/2 − dz² is +0.04, with z along the axis of Vzz. These counts move charge from anions to cations, so they compare only between sites with like neighbours, and to about 0.03 electron. A positive imbalance makes Vzz more positive, but uneven p orbitals, which aren't counted, often outweigh it.", "The gradient at Au is less sure than the known error says. Those of linear gold(I) were 11 to 38% too small, and those of square-planar gold(III) up to 1.9 mm/s off, most of all where the measured one is near zero.", "At Al, a coarser mesh of k-points may change the gradient by up to a quarter, or by 0.04 × 10²¹ V/m² where it is small.", "Where the asymmetry is near 1, Vzz's sign and axis say little."]}, "run_times": {"this_property": ["r²SCAN single point with electric field gradients (6 atoms, 3,920 k-points): 18 s on 4 vCPUs (Intel Xeon).", "r²SCAN single point with electric field gradients on a coarser k-mesh as a check (6 atoms, 1,792 k-points): 12 s on 4 vCPUs (Intel Xeon).", "r²SCAN single point (6 atoms, 864 k-points): 9 s on 4 vCPUs (AMD EPYC).", "Together these used 2.6 vCPU-minutes."]}}